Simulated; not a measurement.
{"formula": "Tb3ONSe2", "space_group": "C2/m", "property": "self-trapping of a carrier as a small polaron", "of": {"carrier": "electron"}, "method": {"name": "r²SCAN supercell at one k-point, searched from several distortions in PBEsol, with the carrier's self-interaction avoided by taking its energy from an orbital of the distorted, neutral cell and its forces from a run with a twentieth of it", "program": "VASP 6.6.1, with our DFT code for the permittivities", "known_error": "In 34 cases in oxides and halides, of which only three were free holes, it agreed with measurement on whether a carrier traps itself."}, "notes": ["A starting distortion around a single atom was calculated for Tb, and for no other element. The 4f shell of Tb is frozen, so the electron can't go into it here. If it does in the real crystal, it is trapped more deeply.", "Only a few of the crystal's bonds and sites were distorted, so a trap elsewhere isn't ruled out.", "The remaining notes are on the crystal's structure and ground state.", "Tb is calculated as trivalent, with its 4f electrons held in the core, so their moment and levels are left out. Its PAW file is pslibrary's, regenerated with an added f projector that was set by agreement with VASP.", "Tb's filled 4f level can really lie above the anions' bands, and narrow the gap greatly.", "The gap in r²SCAN is usually too narrow, unless a real 4f level lies inside it."], "values": {"trapping_energy_eV": 0.0}, "structure": {"cell": {"a": 15.548, "b": 3.914, "c": 9.753, "beta": 98.17}, "sites": [["Tb", "4i", 0.0476, 0, 0.2586], ["Tb", "4i", 0.1943, 0, 0.675], ["Tb", "4i", 0.3926, 0, 0.0555], ["O", "4i", 0.4627, 0, 0.8623], ["N", "4i", 0.0952, 0, 0.811], ["Se", "4i", 0.2141, 0, 0.1497], ["Se", "4i", 0.3702, 0, 0.5289]], "relaxed_in": "r²SCAN", "starting_structure": "a calculated one from the Materials Project"}, "ground_state": {"method": "r²SCAN", "program": "our DFT code", "energy_above_hull_meV_per_atom": 2, "magnetic_order_without_4f_moments": "none"}, "notes_on_the_results": {"notes": ["The supercell has 56 atoms, and its images lie 9.7 Å apart. In that cell, at one mean-value k-point, away from Γ, VASP relaxed four starting distortions with PBEsol, in which none bound the electron, and then the likeliest of them with r²SCAN. In r²SCAN, at that k-point, the undistorted cell's lowest empty orbital is 85% on Tb and 11% on Se, counting only what lies within spheres about the atoms, which would miss much of it if it is s-like.", "No self-trapped electron was found. From the likeliest starting structure it spread too far to count as localised in both functionals, even when the forces that it exerts on the atoms were artificially increased. So the trapping energy is given as 0. A large polaron, wider than the cell, isn't ruled out."]}, "run_times": {"this_property": ["Our DFT code, r²SCAN single point (14 atoms, 36 k-points): 11 s on 4 vCPUs (AMD EPYC).", "Our DFT code, r²SCAN DFPT Γ-point phonons, permittivity and Born charges with their ground state (14 atoms, 60 k-points, 768-point k-mesh for the field's response in a reduced basis): 24 min on 16 vCPUs (AMD EPYC).", "pydefect, finite-size charge corrections: 2 s on 4 vCPUs (Intel Xeon)."]}}